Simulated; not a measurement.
{"formula": "CsRb2Cu2Cl6", "space_group": "C2/m", "property": "relaxed structure and formation energy", "method": {"name": "r²SCAN+rVV10", "program": "dft"}, "notes": ["The hull is built from a list of measured and predicted phases of these elements, in the same method. Most of those were relaxed by a learned potential and then loosely by DFT, which in a few left the potential's cell as it was.", "In our tests the cohesive energies of 22 transition metals missed by 0.4 eV per atom on average, and a compound carries its elements' errors in proportion.", "The states at the Fermi level are averaged over about 0.1 eV.", "A label such as Cl1 counts that element's sites, in the structure's order.", "The formation energy is relative to bcc Cs, bcc Rb, fcc Cu and Cl₂ molecules.", "Our list of phases has no other structure of this formula, so none was compared.", "r²SCAN binds monovalent Cu in halides too weakly against divalent Cu and the metal, by 0.3 to 0.5 eV for each Cu atom in our tests against measurement. So it makes the real CuCl, CuBr and CuI unstable, and halides with less Cu too stable.", "Without a U, r²SCAN+rVV10 can turn an insulating oxide or halide with moments into a metal.", "r²SCAN+rVV10 can give a metal moments that are too large, or that the real one lacks, and can choose the wrong order."], "caution": "Some of these results are doubtful; see the notes after them.", "values": {"formation_energy_eV_per_atom": -1.571, "energy_above_hull_meV_per_atom": 59, "cohesive_energy_eV_per_atom": 3.26, "band_gap_eV": 0.0, "states_at_fermi_level_per_eV_per_atom": 0.57, "unenhanced_sommerfeld_coefficient_mJ_per_K2_per_mol_of_atoms": 1.34, "density_g_per_cm3": 3.05, "volume_Å3_per_atom": 31.83, "magnetic_order": "ferromagnetic", "kind_of_order_is_decided_in_this_method": false, "net_moment_μB_per_formula_unit": 1.0, "dimensions_of_bonding": 3, "is_polar": false, "nearest_neighbours_Å": {"Cu–Cl": 2.2, "Rb–Cl": 3.25, "Cs–Cl": 3.46}, "neighbours": {"Cs": "10 Cl (4 at 3.46, 2 at 3.57 and 4 at 3.99 Å) and 4 Cu at 4.00 Å", "Rb": "7 Cl at 3.25 to 3.33 Å", "Cu": "4 Cl (1 at 2.20, 2 at 2.22 and 1 at 2.80 Å) [CuCl₄, with angles of 89, 98, 106 and 126°]", "Cl1": "2 Cu at 2.20 and 2.80 Å (91° apart), 1 Rb at 3.29 Å and 3 Cs (1 at 3.57 and 2 at 3.99 Å)", "Cl2": "1 Cu at 2.22 Å, 3 Rb (1 at 3.25, 1 at 3.28 and 1 at 3.33 Å) and 1 Cs at 3.46 Å"}, "shortest_distances_of_other_pairs_Å": {"Rb–Cu": 3.55, "Cu–Cu": 3.58, "Rb–Rb": 3.88}, "lowest_mixture_of_other_formulas": [{"formula": "Rb2CuCl4", "space_group": "Cmce", "share_of_atoms": 0.382, "formation_energy_eV_per_atom": -1.693, "structure_is_from": "the Materials Project"}, {"formula": "Cs3Cu3Cl8", "space_group": "C2/c", "share_of_atoms": 0.255, "formation_energy_eV_per_atom": -1.496, "structure_is_by_analogy": true}, {"formula": "CsCu2Cl3", "space_group": "P-1", "share_of_atoms": 0.218, "formation_energy_eV_per_atom": -1.24, "structure_is_by_analogy": true}, {"formula": "RbCl", "space_group": "Pm-3m", "share_of_atoms": 0.145, "formation_energy_eV_per_atom": -2.282, "structure_is_from": "the Materials Project"}], "energy_above_that_mixture_meV_per_atom": 59}, "structure": {"cell": {"a": 10.59, "b": 7.15, "c": 9.69, "beta": 107.35}, "sites": [["Cs", "2a", 0, 0, 0], ["Rb", "4i", 0.1857, 0, 0.6115], ["Cu", "4i", 0.4772, 0, 0.1757], ["Cl", "4i", 0.3259, 0, 0.963], ["Cl", "8j", 0.0454, 0.2517, 0.3161]], "relaxed_in": "r²SCAN+rVV10", "before_relaxation": {"source": "a calculated one from the Alexandria database", "space_group": "C2/m", "cell": {"a": 11.397, "b": 7.284, "c": 9.919, "beta": 110.39}, "sites": [["Cs", "2a", 0, 0, 0], ["Rb", "4i", 0.1843, 0, 0.637], ["Cu", "4i", 0.4661, 0, 0.2036], ["Cl", "4i", 0.3156, 0, 0.9957], ["Cl", "8j", 0.0587, 0.2521, 0.3262]]}}, "notes_on_the_results": {"notes": ["DFT reaches this structure both by itself and after a learned potential has taken the relaxation's first steps. No distortion of lower symmetry was looked for, except any that an order of spins or orbitals brings, so the crystal may be unstable against one.", "Through its 4 Cl, Cu shares an edge with 1 Cu. That count leaves out Cs and Rb.", "The CsCu₂Cl₃ in the mixture lies 31 meV per atom below a measured form, which is in space group Cmcm (COD 7246301).", "The RbCl in the mixture lies 5 meV per atom below its usual form, which is in space group Fm-3m (COD 9009736).", "The magnetic order is undecided, since the lowest states are too close to rank with confidence.", "Its Fermi level lies about 0.2 eV above a gap of about 0.4 eV, with 1 electron between them for every 11 atoms, and about 0.2 eV below a gap of about 3.2 eV, with 1 hole between them for every 11 atoms."], "on_the_method": {"known_error": "On compounds with a large volume per atom in our tests, it missed measured formation enthalpies by 0.06 eV per atom and volumes by 1.7% on average. Its competing phases and elements may have used any of our builds. Put on one zero, their energies agreed within 0.13 meV per atom in nine of ten, but about one magnetic run in fifty ended in another state."}}, "run_times": {"relaxation_and_ground_state": ["The learned potential PET-MAD, first guess at the structure, which DFT may not use (11 atoms): 12 s on 4 vCPUs (Intel Xeon).", "r²SCAN+rVV10 single point, 3 runs (11 atoms): from 15 s (30 k-points, spin-polarised) to 16 s (96 k-points, light settings) on 4 vCPUs (Intel Xeon), summing to 47 s.", "r²SCAN+rVV10 single point, 24 runs (spin-polarised): from 7 s (11 atoms, 98 k-points, light settings) to 54 s (22 atoms, 128 k-points) on 16 vCPUs, summing to 7.1 min.", "r²SCAN+rVV10 relaxation, 3 runs (11 atoms, spin-polarised): from 15 s (48 k-points, 2 steps) to 43 s (120 k-points, 8 steps) on 16 vCPUs (Intel Xeon), summing to 84 s.", "r²SCAN+rVV10 single point with band energies, 2 runs (11 atoms, 256 k-points, spin-polarised): 41 s (bands at 20 k-points) and 45 s (bands at 180 k-points) on 16 vCPUs (Intel Xeon).", "Together these used 2.7 vCPU-hours."]}}